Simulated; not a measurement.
{"formula": "RbLiSO3·2H2O", "space_group": "Cm", "property": "orbital make-up of the electronic states", "method": {"name": "r²SCAN, with Löwdin's projections of the states", "program": "our DFT code", "known_error": "In our tests on 61 crystals, our DFT code and VASP agreed within 0.05 eV on a centre and 1 point on a share nine times in ten, but another choice of orbitals often changes a share by 10 to 60% of itself, and typically moves a centre by 0.1 eV, or by 0.3 for an early metal's d and 0.7 for a metal's p."}, "notes": ["Our DFT code projects the states on free atoms' orbitals, made orthogonal by Löwdin's method, and our own script averages over energy, so counts and shares are approximate.", "A shell's centre is the mean energy of the middle 80% of its filled states, over all its element's atoms, and its marks are the means around their 10% and 90% points. Its count includes its share of the bonds, so a formally empty shell has one too.", "What a shell has below the lowest energy that is counted, as in the 2s bands of N, O and F, is left out, so its count can be short.", "Energies are from the valence-band top, and states are counted down to −12 eV, or −17 for Rb 4p. A shell may have gaps between its marks, so its centre is a mean and needn't be a level. Weight in a distant band can pull a mark far out, and the centre too.", "The shares of the highest filled and the lowest empty state are means over any states that are degenerate with them. Those within 0.3 eV can differ, since a flatter band nearby can outweigh that state.", "These states are calculated without spin–orbit coupling, which would split Rb 4p.", "The remaining notes are on the crystal's structure and ground state.", "The gap in r²SCAN is typically 20 to 30% too narrow, by our tests."], "caution": "Some of these results are doubtful; see the notes after them.", "values": {"filled_shells": {"Rb 4p": {"electrons_per_atom": 6.0, "centre_eV": -9.7, "lower_mark_eV": -9.9, "upper_mark_eV": -9.5}, "H 1s": {"electrons_per_atom": 0.4, "centre_eV": -7.65, "lower_mark_eV": -9.0, "upper_mark_eV": -4.5}, "S 3p": {"electrons_per_atom": 2.1, "centre_eV": -5.06, "lower_mark_eV": -7.2, "upper_mark_eV": -0.2}, "O 2p": {"electrons_per_atom": 5.0, "centre_eV": -3.79, "lower_mark_eV": -7.8, "upper_mark_eV": -1.2}}, "shares_within_0.3_eV_of_the_valence_band_top_percent": {"O 2p": 58, "S 3p": 21, "H 1s": 2, "the rest": 19}, "shares_within_0.3_eV_of_the_conduction_band_bottom_percent": {"S 3p": 16, "O 2p": 11, "H 1s": 8, "the rest": 65}, "shares_of_the_highest_filled_state_percent": {"O 2p": 59, "S 3p": 20, "H 1s": 1, "the rest": 19}, "shares_of_the_lowest_empty_state_percent": {"S 3p": 9, "O 2p": 7, "H 1s": 5, "the rest": 79}}, "structure": {"cell": {"a": 11.385, "b": 5.557, "c": 4.727, "beta": 107.81}, "sites": [["Rb", "2a", 0, 0, 0], ["Li", "2a", 0.3149, 0, 0.3651], ["H", "2a", 0.5341, 0, 0.8084], ["H", "2a", 0.5382, 0, 0.4738], ["H", "4b", 0.221, 0.1365, 0.7524], ["S", "2a", 0.7417, 0, 0.2684], ["O", "2a", 0.2019, 0, 0.6139], ["O", "2a", 0.4831, 0, 0.5985], ["O", "2a", 0.6003, 0, 0.182], ["O", "4b", 0.2743, 0.2809, 0.1101]], "relaxed_in": "r²SCAN", "starting_structure": "a calculated one from the Alexandria database"}, "ground_state": {"method": "r²SCAN", "program": "our DFT code", "energy_above_hull_meV_per_atom": 47, "magnetic_order": "none"}, "notes_on_the_results": {"notes": ["The highest energy at which Rb 4p holds most of the states is −9.44 eV, and the next band begins 1.05 eV above that.", "The rest of the states lies in shells that aren't named, such as most elements' outer s, or in no orbital, as between the atoms. At the conduction-band bottom it is so large that the named shells are a poor description. Most metals' empty p shells aren't projected on, so their neighbours' counts and shares take in part of that weight."]}, "run_times": {"this_property": ["Our DFT code, r²SCAN single point with density of states (12 atoms, 150 k-points, 1,452-point k-mesh for the density of states): 30 s on 16 vCPUs (Intel Xeon)."]}}